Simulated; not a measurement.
{"formula": "Ir4AlB3", "space_group": "Pmmm", "property": "Mössbauer parameters", "of": {"nucleus": "193Ir"}, "method": {"name": "r²SCAN", "program": "dft", "known_error": "These runs use's own PAW data, which differ from the ground state's."}, "notes": ["Spin–orbit coupling is left out, which can move the gradients at and beside Ir. In our tests it moved some heavy elements' by next to nothing, and Bi's in Bi₂Se₃ by over half.", "Where the asymmetry is near 1, the signs and Vzz's axis say little."], "caution": "Some of these results are doubtful; see the notes after them.", "values": {"sites": {"Ir1": {"isomer_shift_mm_per_s": -0.13, "quadrupole_splitting_mm_per_s": 0.92, "Vzz_1e21_V_per_m2": 5.52, "asymmetry": 0.72, "Vzz_axis": "along c"}, "Ir2": {"isomer_shift_mm_per_s": -0.5, "quadrupole_splitting_mm_per_s": -1.24, "Vzz_1e21_V_per_m2": -7.06, "asymmetry": 0.93, "Vzz_axis": "along a"}, "Ir3": {"isomer_shift_mm_per_s": -0.44, "quadrupole_splitting_mm_per_s": 0.32, "Vzz_1e21_V_per_m2": 2.1, "asymmetry": 0.04, "Vzz_axis": "along a"}, "Ir4": {"isomer_shift_mm_per_s": -0.47, "quadrupole_splitting_mm_per_s": 0.47, "Vzz_1e21_V_per_m2": 2.94, "asymmetry": 0.47, "Vzz_axis": "along b"}}, "mean_isomer_shift_mm_per_s": -0.38}, "structure": {"cell": {"a": 2.793, "b": 2.833, "c": 23.148}, "sites": [["Ir", "2q", 0, 0, 0.3079], ["Ir", "2r", 0, 0.5, 0.4203], ["Ir", "2s", 0.5, 0, 0.196], ["Ir", "2t", 0.5, 0.5, 0.0811], ["Al", "1a", 0, 0, 0], ["Al", "1d", 0.5, 0, 0.5], ["B", "2q", 0, 0, 0.1227], ["B", "2r", 0, 0.5, 0.2402], ["B", "2s", 0.5, 0, 0.3767]], "relaxed_in": "r²SCAN", "starting_structure": "a calculated one from the Open Quantum Materials Database"}, "ground_state": {"method": "r²SCAN", "program": "dft", "energy_above_hull_meV_per_atom": 68, "magnetic_order": "none"}, "notes_on_the_results": {"notes": ["The parameters are for atoms at rest. Velocities are for the γ ray of 73 keV. The splitting has the sign of eQVzz, for the ground level's tabulated quadrupole moment Q of +751 mb (Stone, IAEA, INDC(NDS)-0833, 2021). A site's number counts its element's sites in the structure's order.", "At Ir1, a coarser mesh of k-points changes the quadrupole splitting by 0.04 mm/s.", "At Ir3, a coarser mesh of k-points changes the quadrupole splitting by 0.05 mm/s.", "By Löwdin's projections in the DFT code, Ir1's d orbitals hold 7.85 electrons, and dxy + dx²−y² − (dxz + dyz)/2 − dz² is +0.16, with z along the axis of Vzz; Ir2's d orbitals hold 7.94 electrons, and dxy + dx²−y² − (dxz + dyz)/2 − dz² is +0.17, with z along the axis of Vzz; Ir4's d orbitals hold 7.92 electrons, and dxy + dx²−y² − (dxz + dyz)/2 − dz² is +0.10, with z along the axis of Vzz. These counts move charge from anions to cations, so they compare only between sites with like neighbours, and to about 0.03 electron. A positive imbalance makes Vzz more positive, but uneven p orbitals, which aren't counted, often outweigh it.", "The isomer shift is against Ir metal, from the density at the nucleus by a straight line that is fitted to the measured shifts of 7 sites. So few sites make the known error itself unsure, and five of them are complex ions, which we calculated in salts of our own choice."]}, "run_times": {"this_property": ["r²SCAN single point with electric field gradients (16 atoms, 1,020 k-points): 87 s on 4 vCPUs (Intel Xeon).", "r²SCAN single point with electric field gradients on a coarser k-mesh as a check (16 atoms, 540 k-points): 1.7 min on 4 vCPUs (Intel Xeon).", "r²SCAN single point (16 atoms, 540 k-points): 17 s on 16 vCPUs (AMD EPYC).", "Together these used 17 vCPU-minutes."]}}